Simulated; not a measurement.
{"film": "amorphous In–Ga–Zn oxide (In:Ga:Zn = 3:1:1)", "defect": "an oxygen vacancy", "series": "Oxygen vacancies in amorphous In–Ga–Zn oxide (In:Ga:Zn = 3:1:1), from site to site", "method": "Plane-wave PAW DFT in our DFT code, at the one k-point (¼, ¼, ¼) and at the film's own fixed lattice. r²SCAN found the structures, with the middle of a smooth cutoff at 330 eV in the searches and then at 540 eV. HSE06, DD-PBE0 and HISS are single points at those structures, at 510 eV. DD-PBE0 has 1/ε∞ = 0.26 of exact exchange, by the film's calculated ε∞, and HISS is a double range-separated hybrid. An even number of electrons was relaxed without spin, and then tested for a lower magnetic state in r²SCAN, but in the hybrids only at saddles with a narrow gap. \"HSE06, relaxed\" is no single point, but has each structure converged again in HSE06. At each charge DFT relaxed starting structures about the site, and for a full shell that stayed there a learned potential proposed more. The lowest form at the site was taken, which needn't be the lowest in the cell. Where hops were searched, it then settled, step by step, into any lower minimum that it reaches with its electrons kept, either over less than 0.2 eV or, if that minimum is no hop away, by a way no higher than its lowest hop. Values are for the settled form unless they say otherwise. A vacancy lies at that O site of the perfect film which is left over when all O are matched to those by the least movement, so it can move while trapped electrons stay on some of the same metals. An ionised one often settles at another site, and its main level then includes that move. Annealing, which wasn't done, would let an ionised one find lower sites and the glass close up further about it, and so raise its levels. A formation energy has the Fermi level at the conduction edge, counts O from ½O₂ and H from ½H₂ at rest, and has Kumagai and Oba's correction for a charge's images. A level (q/q′) is the Fermi level at which those charges tie. Levels are counted from the same method's conduction edge in the perfect cell, with its atoms at rest, so a negative one is in the gap and a positive one in the band. That edge is at Γ, from a 2×2×2 mesh. Electrons that spread over more than a quarter of the atoms are the band's, and give no value. Atoms' shares and charges, lengths and harmonic wavenumbers are r²SCAN's. A free energy adds the ideal gas and three modes for each atom that comes or goes, and no other change in the film's vibrations or edges. To see whether the glass itself had relaxed, each full shell's form was undone, with any missing O put back in the best of up to 25 holes. A form one hop away wasn't, and may include such a gain. It's the end of one of the lowest few hops, and others may end lower. In, Ga and Zn count as bonded to O within 2.65, 2.35 and 2.5 Å, and to H within 2.45, 2.2 and 2.25. A bond to O is broken or made if it passes that by 0.15 Å on both sides. Coordinates are in Å from the O, the vacant site, the H or the middle of two H.", "film's_making": "The film is modelled by 8 cubic, periodic and stoichiometric cells of 168 atoms, with no surface and no hydrogen of their own. A learned potential cooled each from a melt, at 10 K/ps from 1,900 to 700 K, at no pressure. r²SCAN relaxed the cells to zero pressure, though a cube keeps a shear stress of about 1 GPa, and aged them: it put a vacancy (neutral, and +2) or a proton at each O, or a hydride beside each metal atom, relaxed, undid that and relaxed again, and kept any form that was over 0.04 eV lower with no O–O or metal–metal bond. A wider search can still find lower ones. A sputtered or ALD film isn't made so, and its structure may differ.", "known_errors": "At 34 sites r²SCAN's search was repeated with twice the effort and another seed. Of their 60 forms, 49 kept their energy within 0.05 eV. Seven came out lower, by up to 0.4 eV (about 30% of r²SCAN's gap), and four higher, by up to 0.75. Forms in five compositions were relaxed again in cells eight times as large, in r²SCAN at the lower cutoff and with no new search. Some bare vacancies then gave their electrons to the band, and fell by 0.4 to 1.5 eV (30% of r²SCAN's gap or more), so the small cell can hold forms that a film wouldn't. They were all three neutral ones whose filled level lay within 0.3 eV of the conduction edge, three of 13 from there to 0.7, and seven of nine at +1 within 0.6, but none of 13 deeper forms. With electrons kept at the defect, 39 levels moved by 0.05 eV (root mean square; 4% of that gap), and 81 formation energies by 0.06, but 20 others, in which more than five atoms move over 0.5 Å, by 0.18 (15%). At the same structures, 16 r²SCAN levels differed in VASP by 0.04 eV, and 40 formation energies by 0.07 (root mean squares; 3 and 5% of the gap). From each method's conduction edge, 29 levels lay on average 0.57 eV higher in r²SCAN than in the RPA with G₀W₀'s edge, and 0.40 higher in HSE06 (19 and 14% of G₀W₀'s gap). DD-PBE0's and HISS's differed from the RPA's by 2 and 5% of it (root mean squares), though their gaps are 17% wider. Where the ionised vacancy barely stays at its site, how far it settles depends on the search. ", "lab_check": "We found no measured thermodynamic level or formation energy of this defect in an amorphous film, so those and their trends with composition are unchecked. In crystalline ZnO, each method makes the vacancy deep, with no stable +1 charge, as is observed. Its filled level's depth there was 32% (1.0 eV) less than its absorption peak's energy in HSE06, which misses our bar of 0.8 eV, and 9 to 11% less in DD-PBE0 and HISS. With no bar set, 53 neutral vacancies' filled levels in amorphous InGaZnO₄ were compared with the mean optical depths of states in two sorts of transistor, which were put down to vacancies only by comparison with DFT. On average HSE06's were 17 and 31% too shallow, DD-PBE0's 36 and 13% too deep, and HISS's within 15%. HSE06's gap of amorphous InGaZnO₄ is 21% under measured ones, and DD-PBE0's and HISS's are 8 to 9% over.", "cell": {"atoms": "In42 Ga14 Zn14 O98", "side_Å": 13.0, "film's_density_g/cm³": 6.27}, "site": "cell 3, site 118 (In2Zn2), an O that was chosen at random, apart from its cell's others, but its defect then led to a lower form of the cell, in which it needn't be a typical one", "that_O_in_the_perfect_film": {"its_metals_(and_how_many_O_each_has)": "Zn at 1.96 Å (5 O), In at 2.13 Å (5 O), In at 2.23 Å (6 O), Zn at 2.41 Å (5 O)", "Bader_charge_e": -1.29, "electron's_potential_energy_over_the_mean_at_O_eV": 0.56, "atoms_within_3.5_Å_xyz": "O 0.00 0.00 0.00; Zn 1.34 0.54 1.33; In -2.05 0.48 -0.29; In 1.31 -1.55 -0.93; Zn -0.69 -1.47 1.78; O -0.51 -2.64 0.07; O 0.82 -0.68 2.79; O -2.43 -0.42 1.80; O 2.61 -1.44 0.76; O 0.69 2.97 -0.43; O -1.94 2.20 1.03; O -2.49 -1.08 -1.58; O 0.05 -1.77 -2.66; Ga -1.35 -2.50 -1.58; O 0.92 2.27 2.22; Ga -0.32 3.11 1.17; O 3.10 1.29 0.75; O 2.93 -0.43 -1.79"}, "cell's_gap_eV": {"r²SCAN": 1.13, "HSE06": 2.21, "DD-PBE0": 2.99, "HISS": 3.1, "HSE06, relaxed": 2.28}, "calculated_static_permittivity_in_the_correction": 13.9, "charges": [{"charge": "+2", "starting_structures": "29", "film's_change": {"furthest_move": "O by 0.97 Å", "move_over_0.5_Å": "1 O and 2 In", "bonds_broken": "1 In–O and 1 Ga–O", "bonds_made": "2 In–O and 1 Zn–O"}, "atoms_within_3.5_Å_xyz": "Zn 1.69 0.30 1.41; O -0.47 -2.51 0.17; Zn -0.71 -1.64 1.97; O 0.70 2.71 -0.46; In -2.85 0.14 0.01; O 2.52 -1.38 0.49; O -2.26 -0.92 -1.60; O 0.82 -0.76 2.76; O -2.00 2.02 0.94; O 0.91 1.99 2.13; O -2.27 -0.47 2.04; Ga -1.21 -2.41 -1.51; Ga -0.34 2.88 1.13; In 1.93 -1.97 -1.51; O 0.17 -1.80 -2.64", "formation_energy_eV": {"r²SCAN": 2.61, "HSE06": 2.57, "DD-PBE0": 3.25, "HISS": 3.41, "HSE06, relaxed": 2.66}, "of_which_the_images'_correction_in_r²SCAN_eV": 0.37, "a_lower_form_one_hop_away": {"hop": "the vacancy moves", "barrier_in_r²SCAN_eV": 0.96, "formation_energy_eV": {"r²SCAN": 2.57, "HSE06": 2.63, "DD-PBE0": 3.34, "HISS": 3.71, "HSE06, relaxed": 2.75}}}, {"charge": "+1", "starting_structures": "3, of which 3 gave electrons to the conduction band", "no_form": "r²SCAN found none here, and the hybrids weren't tried."}, {"charge": "0", "starting_structures": "33, of which 24 gave electrons to the conduction band", "trapped_electrons": {"of_the_highest_filled_level": "In with 4 O has 19% (and gains 0.65 e), In with 4 O has 13% (and gains 0.35 e), Zn with 4 O has 8% (and gains 0.17 e)", "closest_of_those_metals": "In–Zn at 2.75 Å, against 3.08 in the perfect film"}, "film's_change": {"furthest_move": "In by 0.63 Å", "move_over_0.5_Å": "1 In", "bonds_broken": "1 In–O"}, "atoms_within_3.5_Å_xyz": "In 1.08 -0.95 -0.83; Zn 1.43 0.55 1.45; In -2.09 0.47 -0.30; O -0.52 -2.44 0.15; Zn -0.77 -1.52 1.97; O 0.80 -0.67 2.79; O 2.56 -1.40 0.71; O 0.69 2.92 -0.44; O -2.44 -0.42 1.81; O -1.93 2.19 1.02; O 0.07 -1.73 -2.58; O -2.51 -1.09 -1.58; Ga -1.32 -2.49 -1.54; O 0.88 2.25 2.25; Ga -0.31 3.12 1.18; O 2.91 -0.34 -1.80; O 3.11 1.32 0.75", "trapped_electrons'_Kohn–Sham_level_eV": {"r²SCAN": -0.35, "HSE06": -0.81, "DD-PBE0": -1.51, "HISS": -1.23, "HSE06, relaxed": -0.96}, "formation_energy_eV": {"r²SCAN": 4.1, "HSE06": 3.9, "DD-PBE0": 3.95, "HISS": 4.42, "HSE06, relaxed": 3.89}}], "level_(+2/0)_from_the_conduction_edge_eV": {"r²SCAN": 0.74, "HSE06": 0.66, "DD-PBE0": 0.35, "HISS": 0.51, "HSE06, relaxed": 0.62}, "that_level_with_the_lower_forms_one_hop_away_eV": {"r²SCAN": 0.76, "HSE06": 0.63, "DD-PBE0": 0.3, "HISS": 0.35, "HSE06, relaxed": 0.57}, "stable_charge_at_the_conduction_edge,_before_any_hop": {"r²SCAN": "+2", "HSE06": "+2", "DD-PBE0": "+2", "HISS": "+2", "HSE06, relaxed": "+2"}, "those_methods_agree_on_it": true, "notes": ["Adding this defect and undoing it lowered the cell by 0.47 eV in r²SCAN, so the search began again from the lower cell, in which the chosen O may have moved, and all values are counted from that.", "At charge 0, r²SCAN's search found a way under 0.2 eV high on which it gives electrons to the conduction band."], "note_on_the_runs": "A run of rough relaxations has up to four, with the time of all and the steps of the longest.", "run_times": ["rough r²SCAN relaxations of a search, in our DFT code, 50 runs (167 to 168 atoms): 38 to 773 s each on 8 vCPUs (AMD EPYC, Intel Xeon).", "relaxations with a learned potential, and not DFT, 4 runs (167 atoms): 7 to 9 s each on one shared H100.", "r²SCAN relaxation and single point, in our DFT code, 4 runs (167 to 168 atoms): 217 to 308 s each on 8 vCPUs (AMD EPYC).", "single points in HSE06, DD-PBE0, HISS, with the search for lower states, in our DFT code, 3 runs (167 to 168 atoms): 41 to 56 s each on one H200.", "HSE06 relaxation and single point, in our DFT code, 3 runs (167 to 168 atoms): 19 to 29 s each on one H200.", "the molecule O₂ in each method, in our DFT code (2 atoms): 46 s on one H200.", "r²SCAN force constants by finite differences, in our DFT code (168 atoms): 380 s on 8 vCPUs (AMD EPYC).", "single points in r²SCAN, HSE06, DD-PBE0, HISS, with the search for lower states, in our DFT code (168 atoms): 117 s on one H200.", "single points in HSE06, with the search for lower states, in our DFT code (168 atoms): 42 s on one H200."]}